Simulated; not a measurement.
{"formula": "Mg3ZrAu4", "space_group": "P4/mmm", "property": "Bader charges", "method": {"name": "r²SCAN, with Bader's analysis of the density", "program": "our DFT code", "known_error": "In our tests on over 100 crystals, our DFT code's and VASP's mean charges of an element differed by 0.01 e in the median, and by about 0.3 e at most, in perchlorates, where our DFT code's match a calculation with all the electrons."}, "notes": ["Sites are numbered by element in the order of the structure's list, and are given only where an element's atoms differ by 0.05 e or more.", "A Bader charge is not an oxidation state: in a salt it's usually smaller, and in an alloy it also counts how the atoms share the space.", "Our own script averages the atoms' charges, and gives any maximum of the density on a bond between two like atoms of a non-metal or metalloid to those atoms.", "Electrons between the atoms, as in an electride, count as an atom's unless the density has a maximum there.", "The values leave out spin–orbit coupling.", "The remaining notes are on the crystal's structure and ground state.", "r²SCAN can give a metal moments that are too large, or that the real one lacks, and can choose the wrong order."], "caution": "The crystal's structure or ground state is in some doubt; see the notes after the results.", "values": {"mean_charges_e": {"Mg": 1.61, "Zr": 1.58, "Au": -1.6}, "charges_of_unlike_sites_e": {"Au1": -1.64, "Au2": -1.57}, "mean_basin_volumes_Å3": {"Mg": 5.7, "Zr": 14.6, "Au": 28.2}}, "structure": {"cell": {"a": 3.243, "c": 13.754}, "sites": [["Mg", "1a", 0, 0, 0], ["Mg", "2g", 0, 0, 0.2407], ["Zr", "1b", 0, 0, 0.5], ["Au", "2h", 0.5, 0.5, 0.12], ["Au", "2h", 0.5, 0.5, 0.364]], "relaxed_in": "r²SCAN", "starting_structure": "a calculated one from the Alexandria database"}, "ground_state": {"method": "r²SCAN", "program": "our DFT code", "energy_above_hull_meV_per_atom": 24, "magnetic_order": "antiferromagnetic", "kind_of_order_is_decided_in_this_method": false}, "notes_on_the_results": {"notes": ["The remaining notes are on the crystal's structure and ground state.", "The magnetic order is undecided, since the lowest states are too close to rank with confidence."]}, "run_times": {"this_property": ["Our DFT code, r²SCAN single point with Bader charges (16 atoms, 338 k-points, spin-polarised): 1.8 min on 16 vCPUs (AMD EPYC)."]}}